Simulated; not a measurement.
{"formula": "Sc2Se3", "space_group": "R-3", "property": "refractive index and optical absorption", "method": {"name": "r²SCAN by independent particles, moved to HSE06's gap, without excitons, local fields, phonons or spin–orbit coupling", "program": "dft", "known_error": "In our tests on 54 crystals with direct gaps over 1.2 eV, it missed the refractive index measured below the gap by 3% on average, while Abbe numbers were about a quarter too high, and absorption near the edge was often only half the measured."}, "notes": ["The onsets share the error of HSE06's gap. In our tests on 150 semiconductors to which it gave 1 to 4 eV, HSE06 missed the measured gap by 0.3 eV on average, and was up to about 1 eV too narrow in ionic ones.", "The remaining notes are on the crystal's structure and ground state.", "The gap in r²SCAN is typically 20 to 30% too narrow, by our tests."], "caution": "Some of these results are doubtful; see the notes after them.", "structure": {"cell": {"a": 6.688, "c": 19.092}, "sites": [["Sc", "3a", 0, 0, 0], ["Sc", "3b", 0, 0, 0.5], ["Sc", "6c", 0, 0, 0.1778], ["Se", "18f", 0.0086, 0.3516, 0.7531]], "relaxed_in": "r²SCAN", "starting_structure": "a calculated one from the Open Quantum Materials Database"}, "values": {"refractive_index_at_long_wavelengths": 2.79, "electronic_permittivity": 7.76, "refractive_index_at_589_nm": 3.29, "refractive_index_at_589_nm_by_polarisation": {"across c": 3.29, "along c": 3.3}, "birefringence_at_long_wavelengths": 0.036, "birefringence_at_589_nm": 0.01, "abbe_number": null, "onset_of_direct_absorption_at_1_per_μm_eV": 2.2, "onset_above_band_gap_eV": 0.36, "onset_of_direct_absorption_at_10_per_μm_eV": 2.55, "direct_absorption_at_589_nm_per_μm": 0.28, "efficiency_of_an_ideal_solar_cell_0.5_μm_thick_by_direct_absorption_percent": 15.8}, "ground_state": {"method": "r²SCAN", "program": "dft", "energy_above_hull_meV_per_atom": 18, "magnetic_order": "none"}, "notes_on_the_results": {"notes": ["Every transition is moved up by 0.59 eV, which makes the least direct gap 2.09 eV, as in HSE06. The band gap in HSE06 is 1.84 eV, and without phonons nothing is absorbed between the two.", "The transition across r²SCAN's least direct gap, at Γ, is weak: its Kane energy 2|p|²/m is 0.80 eV, as a mean over polarisations (1.2 across c and 0.00 along c). That is summed over the 2 transitions within about 0.03 eV of the lowest. The first transition at that point whose mean Kane energy is 1 eV or more lies 0.13 eV higher.", "The polarisations' onsets lie close together: their spread, from where one reaches 1 per μm to where all do, is 0.04 eV.", "Up to 9 eV, the mean ε₂, smoothed, has peaks of 10 at 3.3 eV and 8.7 at 5.4 eV.", "Light of 589 nm lies above the direct gap, so the index there is the real part of a complex one, which we haven't tested and which can change fast with the wavelength. The mean index rises by 0.6697 from 656 to 486 nm, for an Abbe number of 3.4, which doesn't count, since the crystal absorbs at or near those wavelengths.", "Sunlight (AM1.5G) offers 18.5 mA/cm² above the band gap of 1.84 eV, of which a film 500 nm thick on a mirror, with no reflection at its front, absorbs 11.2 by direct transitions. With only the radiative loss of a perfect absorber with that gap, a film's efficiency would be 15.8%.", "Spin–orbit coupling, which is left out, narrows the least direct gap by 0.16 eV, and may move the onsets by as much. The absorption at 589 nm could then be much stronger.", "The remaining notes are on the crystal's structure and ground state.", "The crystal lies 18 meV per atom above another structure of this formula, one from the Materials Project in space group Fddd."]}, "run_times": {"this_property": ["HSE06 single point with band energies (10 atoms, 4×4×4 k-mesh, bands at 1 k-point): 35 s on 16 vCPUs (AMD EPYC).", "r²SCAN single point with independent-particle optics, 2 runs (10 atoms, 81 k-points): 12 s (1 k-point for the optics, 38 empty bands) and 5.3 min (66 empty bands) on 4 vCPUs (AMD EPYC).", "Together these used 31 vCPU-minutes."]}}